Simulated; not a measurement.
{"reaction": "[Ti(C₅H₇O₂)(OH)(H₂O)₃]²⁺ + C₅H₈O₂ ⇌ [Ti(C₅H₇O₂)₂(H₂O)₂]²⁺ + 2 H₂O", "what": "Exchange of hydroxide, oxide or water for C₅H₈O₂, to give Ti(IV) with 2 × acetylacetonate, at a net charge of +2", "ligand": {"name": "acetylacetonate", "as_a_neutral_molecule": "C₅H₈O₂", "SMILES_without_its_movable_protons,_and_with_its_donors_numbered": "CC(=[O:1])[CH-:3]C(C)=[O:2]"}, "about": "An equilibrium in water at 25 °C and infinite dilution, of the sort that decides what wet etches, cleans and polishes dissolve and keep in solution. A complex here has one central atom, and is given in its lowest form found, with whatever number of bound waters that has. Ions and ligands are crossed to fill series, so many of these species would really precipitate, polymerise or react further, or form too slowly to be seen, and none of that is considered.", "series": ["Exchange of hydroxide, oxide or water for C₅H₈O₂, to give M(IV) with 2 × acetylacetonate, at a net charge of +2", "Exchange of hydroxide, oxide or water for L, with a charge of 0, to give Ti(IV) with 2 × L, at a net charge of +2", "Exchange of hydroxide, oxide or water for C₅H₈O₂, to give Ti(IV) with n × acetylacetonate, at a net charge of +2", "Exchange of hydroxide, oxide or water for C₅H₈O₂, to give Ti(IV) with 2 × acetylacetonate, at a net charge of q"], "method": {"solvent": "There are two models of the water, both inside a continuum. The fuller one gives each solute 12 explicit outer waters, beyond any that are bound to its centre. The other has no outer waters. The continuum has no hydrogen bonds, and hydrates small or highly charged ions too weakly, so without outer waters a reaction that neutralises charge is often too favourable by many powers of ten.", "structures": "The learned potential OrbMol-v2, with a cheap continuum and corrections from DFT, searched the number of bound waters, the donors, the protons' places, the shape and the conformation. The lowest forms were then relaxed in B3LYP-D4 by PySCF, in C-PCM water with SMD's radii, with def2-SVP on H to F, def2-TZVP on heavier atoms (less the main groups' f functions), and diffuse functions on N, chalcogens and halogens. They were ranked by their free energy in ωB97M-V, the main method, less 8 kJ/mol for each bound water, which is our estimate of its gain from outer waters. The lowest was given outer waters, as were any close second and any likely form with one or two more bound waters, which may last only among outer ones. The lowest of those was then taken, by that method and the potential's vibrations, or by DFT's own where those were in doubt. It's used in every method. The model with no outer waters uses the form from which that cluster was begun, which needn't be its own lowest. Except under its clusters, a species is described below as it is with no outer waters.", "outer_waters": "The learned potential searched about 250 arrangements of the outer waters on that form, and B3LYP-D4 relaxed the whole of the likeliest cluster in which the solute keeps its protons and ligands. Its vibrations are from one-sided differences of DFT's forces, less the potential's estimate of their anharmonic error. A solute X has the chemical potential of X(H₂O)₁₂, less that of (H₂O)₁₂ at a twelfth of the liquid's concentration. One minimum so stands for the liquid's many arrangements. Bound waters may come off as it relaxes, which leaves more than 12 outer ones, and those further ones are subtracted at water's own chemical potential. The solute's conformation isn't searched again among the waters, so it may keep an inner hydrogen bond that they would really open. A free ligand, or an ion with only water's ligands, usually has the mean of two or three independent searches. Any CCSD(T) value with outer waters is ωB97M-V's, plus what CCSD(T) changes in the reaction without them, in which each proton is for this counted as H₃O⁺ less H₂O. There is none if a species has another form among the waters.", "free_energies": "All methods share the terms for nuclear motion: a rigid rotor with B3LYP-D4's unscaled harmonic vibrations, from differences of its forces, with Grimme's free-rotor entropy for modes under about 100 cm⁻¹. Small imaginary wavenumbers, which waters' nearly free turns often give, count as real. The terms include the spin's multiplicity and the symmetry number, which for a complex and its clusters is that of its donors on the nearest ideal polyhedron, halved if it's chiral and its ligand isn't. A linear complex has the whole molecule's, if that is larger. Other forms, conformers and orbital degeneracy aren't counted. Solutes are at 1 mol/L, and water is the pure liquid.", "stand_ins": "So it searched again, with a closed-shell element standing in for the centre, for the outer waters of [Ti(C₅H₇O₂)(OH)(H₂O)₃]²⁺, and for the outer waters of [Ti(C₅H₇O₂)₂(H₂O)₂]²⁺. DFT relaxed both results with the real element, and the second was taken if it was clearly lower or a new form.", "open_forms": "Where one of the free ligand's lowest forms was closed by a hydrogen bond from an acidic OH, its open conformers were searched too, and the lowest was also given outer waters, unless it lay far higher.", "energies": "Final energies are single points by PySCF, in the def2-TZVPD basis with density fitting, in SMD's continuum of water at 25 °C, with SMD18's radii for Br and I and at least 2 Å for each metal. Elements past Kr have def2's scalar-relativistic core potentials, and there is no other relativity, no spin–orbit coupling and no counterpoise correction. The second continuum is C-PCM, with 1.2 times the van der Waals radii (1.32 Å for H, and at least 2.4 Å for metals) and no surface tensions. The values in a vacuum are on the same structures. There most ions with two or more negative charges don't bind their last electrons, which only the basis holds in.", "water": "With outer waters, a water molecule's chemical potential is the step from (H₂O)₁₂ to (H₂O)₁₃, by the means of about 16 searches of each. Without them, it's that of one molecule in the continuum, at 55.34 mol/L.", "properties": "Charges, spins and Wiberg's bond orders are of ωB97M-V's orbitals in SMD, in intrinsic atomic orbitals that are built on the free atoms' Hartree–Fock orbitals. The frontier levels are that calculation's too, where the lowest empty one is often a diffuse state, and the dipole is about the centre of mass.", "tests": "Of 464 species that were searched again with twice the starts, 13 came out over 14 kJ/mol lower with outer waters, which is 2.5 powers of ten in a constant, and 13 as much higher. The largest fall was 25 kJ/mol. Of 925 searches of outer waters on ions that had several, 1 ended over 25 kJ/mol above their middle one, or the lower of two. Such a stray is left out, but wouldn't be noticed in a complex with a ligand, which nearly always has only one. In 189 reactions with no outer waters, ωB97M-V/def2-QZVPPD was 2.9 kJ/mol from the main method on average (4.2% of their free energies' mean size). In 189 reactions with no outer waters, ωB97M-V by Psi4 was 0.9 kJ/mol from the main method on average (1.3% of their free energies' mean size).", "runs": "The runs below include those on rival forms, whose warnings needn't apply to the forms that are used."}, "results": [{"model": "with 12 outer waters", "equation": "[Ti(C₅H₇O₂)(OH)(H₂O)₃]²⁺ + C₅H₈O₂ ⇌ [Ti(C₅H₇O₂)₂(H₂O)₂]²⁺ + 2 H₂O", "known_error": "We found too few measured constants of this sort to check it. As a rough guide, this is the check of our binding constants. Against 553 binding constants that were measured, or follow from measured constants, ωB97M-V's values with 12 outer waters were 2.5 powers of ten off on average (50% of their mean size), with a mean error of +1.8.", "scatter": "Independent searches of one solute's outer waters scatter by about 6 kJ/mol, which here is a standard deviation of about 1.5 in the value.", "log₁₀ K of exchange": {"ωB97M-V": -0.6, "PBE0-D3(BJ)": 3.1, "r²SCAN-D4": 3.5}, "agreement": "The 3 methods differ in sign, and span 4.1. They share the structures and the model of the water, whose errors aren't in that spread."}, {"model": "with no outer waters", "equation": "[Ti(C₅H₇O₂)(OH)(H₂O)₃]²⁺ + C₅H₈O₂ ⇌ [Ti(C₅H₇O₂)₂(H₂O)₂]²⁺ + 2 H₂O", "known_error": "We found too few measured constants of this sort to check it. As a rough guide, this is the check of our binding constants. Against 553 binding constants that were measured, or follow from measured constants, ωB97M-V's values with no outer waters were 9.3 powers of ten off on average (185% of their mean size), with a mean error of +9.3.", "log₁₀ K of exchange": {"ωB97M-V": 1.0, "PBE0-D3(BJ)": 3.9, "r²SCAN-D4": 4.5, "LC-ωPBE-D3(BJ)": -0.1}, "agreement": "The 4 methods differ in sign, and span 4.6, or 460% of ωB97M-V's value. They share the structures and the model of the water, whose errors aren't in that spread.", "in_another_continuum": {"ωB97M-V in C-PCM": 1.7}}], "free_energy's_parts_kJ_per_mol": {"ωB97M-V energy in a vacuum": -94.5, "ωB97M-V SMD solvation": 93.1, "B3LYP-D4 nuclear motion, with spin and symmetry": -4.0, "total with no outer waters": -5.5, "ωB97M-V change to the model with outer waters": 8.7, "total with 12 outer waters": 3.2}, "species": [{"species": "[Ti(C₅H₇O₂)(OH)(H₂O)₃]²⁺", "spin": "singlet", "coordination_number": 6, "shape": "octahedral", "opposite_each_other": ["H₂O and OH", "H₂O and carbonyl O of C₅H₇O₂", "H₂O and carbonyl O of C₅H₇O₂"], "bonds_to_the_centre": [{"donor": "carbonyl O of C₅H₇O₂", "B3LYP-D4_lengths_Å": [1.907, 1.909], "ωB97M-V_bond_orders": [0.7, 0.69]}, {"donor": "OH", "B3LYP-D4_lengths_Å": [1.762], "ωB97M-V_bond_orders": [1.26]}, {"donor": "H₂O", "B3LYP-D4_lengths_Å": [2.087, 2.097, 2.108], "ωB97M-V_bond_orders": [0.38, 0.37, 0.35]}], "ωB97M-V_charges_e": {"Ti": 1.55, "C₅H₇O₂": -0.06, "H₂O, on average": 0.23, "OH": -0.18}, "most_positive_proton": {"on": "O", "ωB97M-V_charge_e": 0.457, "B3LYP-D4_bond_length_Å": 0.973}, "ωB97M-V_levels_eV": {"highest filled": -9.875, "lowest empty": -1.077}, "ωB97M-V_dipole_D": 10.35, "ωB97M-V_SMD_solvation_energy_kJ_per_mol": -841.3, "B3LYP-D4_zero_point_energy_kJ_per_mol": 523.8, "symmetry_number": 1, "searched": {"relaxations by the learned potential": 220, "constitutions ranked by DFT": 32, "forms that DFT began to relax": 9}, "other_forms": [{"form": "[TiO(C₅H₈O₂)(H₂O)₃]²⁺", "spin": "singlet", "shape": "octahedral", "donors": {"carbonyl O of C₅H₈O₂": 2, "O": 1, "H₂O": 3}, "the_ligands'_movable_protons_are_on": {"C": 1}, "free_energy_above_it_with_no_outer_waters_kJ_per_mol": {"ωB97M-V": 7.2, "PBE0-D3(BJ)": 24.7, "r²SCAN-D4": 36.6, "LC-ωPBE-D3(BJ)": -5.5}}, {"form": "[Ti(C₅H₇O₂)(OH)(H₂O)₄]²⁺", "spin": "singlet", "shape": "pentagonal bipyramidal", "donors": {"carbonyl O of C₅H₇O₂": 2, "H₂O": 4, "OH": 1}, "free_energy_above_it_with_no_outer_waters_kJ_per_mol": {"ωB97M-V": 26.8, "PBE0-D3(BJ)": 31.4, "r²SCAN-D4": 24.1, "LC-ωPBE-D3(BJ)": 33.8}}], "forms_compared_with_outer_waters": {"about": "Each is from its own search, and as DFT left it. Their free energies are by ωB97M-V and the learned potential's vibrations, and are unsure by about 10 kJ/mol. ", "forms": [{"form": "[Ti(C₅H₇O₂)(OH)(H₂O)₃]²⁺", "spin": "singlet", "shape": "octahedral", "donors": {"carbonyl O of C₅H₇O₂": 2, "H₂O": 3, "OH": 1}, "free_energy_kJ_per_mol": 0}, {"form": "[TiO(C₅H₈O₂)(H₂O)₃]²⁺", "spin": "singlet", "shape": "octahedral", "donors": {"carbonyl O of C₅H₈O₂": 2, "O": 1, "H₂O": 3}, "the_ligands'_movable_protons_are_on": {"C": 1}, "free_energy_kJ_per_mol": 25}, {"form": "[Ti(C₅H₇O₂)(OH)(H₂O)₄]²⁺", "spin": "singlet", "shape": "pentagonal bipyramidal", "donors": {"carbonyl O of C₅H₇O₂": 2, "H₂O": 4, "OH": 1}, "free_energy_kJ_per_mol": 30}]}, "its_clusters_with_outer_waters": [{"hydrogen_bonds_given_to_the_outer_waters": 7, "hydrogen_bonds_taken_from_them": 2, "ωB97M-V_charge_on_them_e": 0.64, "B3LYP-D4_bonds_to_the_centre_Å": {"carbonyl O of C₅H₇O₂": [1.941, 1.973], "OH": [1.746], "H₂O": [2.032, 2.045, 2.132]}, "ωB97M-V_chemical_potential_less_that_with_no_outer_waters_kJ_per_mol": -56.2}]}, {"species": "C₅H₈O₂", "spin": "singlet", "the_ligands'_movable_protons_are_on": {"C": 1}, "ωB97M-V_most_negative_donor's_charge_e": -0.54, "ωB97M-V_levels_eV": {"highest filled": -9.901, "lowest empty": 1.082}, "ωB97M-V_dipole_D": 7.4, "ωB97M-V_SMD_solvation_energy_kJ_per_mol": -44.2, "B3LYP-D4_zero_point_energy_kJ_per_mol": 316.0, "symmetry_number": 1, "searched": {"relaxations by the learned potential": 352, "constitutions ranked by DFT": 4, "forms that DFT began to relax": 10}, "other_forms": [{"form": "C₅H₈O₂", "spin": "singlet", "the_ligands'_movable_protons_are_on": {"carbonyl O": 1}, "conformation": "closed by a hydrogen bond from an acidic OH to another of its oxygens", "free_energy_above_it_with_no_outer_waters_kJ_per_mol": {"ωB97M-V": 3.9, "PBE0-D3(BJ)": -8.3, "r²SCAN-D4": -13.5, "LC-ωPBE-D3(BJ)": 9.0}}], "forms_compared_with_outer_waters": {"about": "Each is from its own search, and as DFT left it. Their free energies are by ωB97M-V and the learned potential's vibrations, and are unsure by about 10 kJ/mol. ", "forms": [{"form": "C₅H₈O₂", "spin": "singlet", "the_ligands'_movable_protons_are_on": {"C": 1}, "free_energy_kJ_per_mol": 0}, {"form": "C₅H₈O₂", "spin": "singlet", "the_ligands'_movable_protons_are_on": {"carbonyl O": 1}, "conformation": "closed by a hydrogen bond from an acidic OH to another of its oxygens", "free_energy_kJ_per_mol": 12}]}, "its_clusters_with_outer_waters": [{"hydrogen_bonds_given_to_the_outer_waters": 0, "hydrogen_bonds_taken_from_them": 3, "ωB97M-V_charge_on_them_e": -0.15, "ωB97M-V_chemical_potential_less_that_with_no_outer_waters_kJ_per_mol": 18.3}, {"hydrogen_bonds_given_to_the_outer_waters": 0, "hydrogen_bonds_taken_from_them": 4, "ωB97M-V_charge_on_them_e": -0.21, "ωB97M-V_chemical_potential_less_that_with_no_outer_waters_kJ_per_mol": 12.7}, {"hydrogen_bonds_given_to_the_outer_waters": 0, "hydrogen_bonds_taken_from_them": 4, "ωB97M-V_charge_on_them_e": -0.19, "ωB97M-V_chemical_potential_less_that_with_no_outer_waters_kJ_per_mol": 14.8}]}, {"species": "[Ti(C₅H₇O₂)₂(H₂O)₂]²⁺", "spin": "singlet", "coordination_number": 6, "shape": "octahedral", "opposite_each_other": ["H₂O and carbonyl O of C₅H₇O₂", "H₂O and carbonyl O of C₅H₇O₂", "carbonyl O of C₅H₇O₂ and carbonyl O of C₅H₇O₂"], "bonds_to_the_centre": [{"donor": "carbonyl O of C₅H₇O₂", "B3LYP-D4_lengths_Å": [1.861, 1.885, 1.931, 1.955], "ωB97M-V_bond_orders": [0.83, 0.77, 0.64, 0.58]}, {"donor": "H₂O", "B3LYP-D4_lengths_Å": [2.071, 2.091], "ωB97M-V_bond_orders": [0.4, 0.37]}], "ωB97M-V_charges_e": {"Ti": 1.58, "C₅H₇O₂, on average": -0.03, "H₂O, on average": 0.24}, "most_positive_proton": {"on": "O", "ωB97M-V_charge_e": 0.458, "B3LYP-D4_bond_length_Å": 0.973}, "ωB97M-V_levels_eV": {"highest filled": -9.906, "lowest empty": -1.714}, "ωB97M-V_dipole_D": 8.36, "ωB97M-V_SMD_solvation_energy_kJ_per_mol": -730.8, "B3LYP-D4_zero_point_energy_kJ_per_mol": 718.1, "symmetry_number": 1.0, "searched": {"relaxations by the learned potential": 308, "constitutions ranked by DFT": 32, "forms that DFT began to relax": 9}, "other_forms": [{"form": "[Ti(C₅H₇O₂)(C₅H₈O₂)(OH)(H₂O)]²⁺", "spin": "singlet", "shape": "octahedral", "donors": {"carbonyl O of C₅H₇O₂": 2, "carbonyl O of C₅H₈O₂": 2, "H₂O": 1, "OH": 1}, "the_ligands'_movable_protons_are_on": {"C": 1}, "free_energy_above_it_with_no_outer_waters_kJ_per_mol": {"ωB97M-V": -6.5, "PBE0-D3(BJ)": 6.7, "r²SCAN-D4": 8.8, "LC-ωPBE-D3(BJ)": -15.2}}, {"form": "[Ti(C₅H₇O₂)₂(H₂O)₃]²⁺", "spin": "singlet", "shape": "capped trigonal prismatic", "donors": {"carbonyl O of C₅H₇O₂": 4, "H₂O": 3}, "free_energy_above_it_with_no_outer_waters_kJ_per_mol": {"ωB97M-V": 17.9, "PBE0-D3(BJ)": 24.0, "r²SCAN-D4": 14.0, "LC-ωPBE-D3(BJ)": 24.3}}], "B3LYP-D4_harmonic_wavenumbers_cm⁻¹": "31 32 35 62 83 92 99 113 117 121 152 160 161 170 186 191 193 220 224 237 255 266 278 280 302 315 382 400 425 430 444 493 501 549 555 564 570 652 662 666 670 681 699 829 831 965 969 971 972 1022 1023 1025 1025 1033 1034 1046 1054 1191 1192 1285 1298 1320 1330 1350 1351 1354 1355 1410 1411 1412 1412 1422 1424 1435 1438 1523 1542 1570 1573 1577 1581 3035 3036 3036 3036 3110 3110 3110 3111 3172 3173 3173 3173 3242 3242 3713 3718 3797 3799", "B3LYP-D4_atoms_Å": "Ti 0.000 0.000 0.000; C -0.735 -4.144 -0.185; C -0.726 -2.817 0.486; O -0.367 -1.806 -0.262; C -1.088 -2.627 1.815; C -1.112 -1.353 2.418; C -1.568 -1.160 3.823; O -0.754 -0.291 1.781; H 0.276 -4.359 -0.569; H -1.409 -4.101 -1.057; H -1.055 -4.940 0.497; H -1.401 -3.489 2.400; H -0.762 -0.673 4.397; H -1.850 -2.106 4.299; H -2.426 -0.467 3.825; C -3.285 1.877 -1.895; C -1.870 1.425 -1.796; O -1.580 0.695 -0.757; C -0.905 1.733 -2.755; C 0.414 1.261 -2.669; C 1.425 1.527 -3.729; O 0.812 0.552 -1.662; H -3.457 2.480 -2.794; H -3.943 0.992 -1.902; H -3.538 2.460 -0.994; H -1.196 2.327 -3.620; H 2.289 2.042 -3.278; H 1.794 0.564 -4.119; H 1.013 2.129 -4.547; O 0.508 1.835 0.817; O 1.912 -0.624 0.572; H 0.724 1.941 1.759; H 1.033 2.479 0.311; H 2.616 0.018 0.766; H 2.011 -1.367 1.193", "forms_compared_with_outer_waters": {"about": "Each is from its own search, and as DFT left it. Their free energies are by ωB97M-V and B3LYP-D4's vibrations, since the learned potential's were in doubt here.", "forms": [{"form": "[Ti(C₅H₇O₂)₂(H₂O)₂]²⁺", "spin": "singlet", "shape": "octahedral", "donors": {"carbonyl O of C₅H₇O₂": 4, "H₂O": 2}, "free_energy_kJ_per_mol": 0}, {"form": "[Ti(C₅H₇O₂)(C₅H₈O₂)(OH)(H₂O)]²⁺", "spin": "singlet", "shape": "octahedral", "donors": {"carbonyl O of C₅H₇O₂": 2, "carbonyl O of C₅H₈O₂": 2, "H₂O": 1, "OH": 1}, "the_ligands'_movable_protons_are_on": {"C": 1}, "free_energy_kJ_per_mol": 14}, {"form": "[Ti(C₅H₇O₂)(C₅H₈O₂)(OH)(H₂O)₂]²⁺", "spin": "singlet", "shape": "capped octahedral", "donors": {"carbonyl O of C₅H₇O₂": 2, "carbonyl O of C₅H₈O₂": 2, "H₂O": 2, "OH": 1}, "the_ligands'_movable_protons_are_on": {"C": 1}, "free_energy_kJ_per_mol": 35}]}, "its_clusters_with_outer_waters": [{"hydrogen_bonds_given_to_the_outer_waters": 4, "hydrogen_bonds_taken_from_them": 2, "ωB97M-V_charge_on_them_e": 0.47, "B3LYP-D4_bonds_to_the_centre_Å": {"carbonyl O of C₅H₇O₂": [1.901, 1.944, 1.956, 1.968], "H₂O": [1.972, 1.984]}, "ωB97M-V_chemical_potential_less_that_with_no_outer_waters_kJ_per_mol": -50.3}], "the_first_cluster's_B3LYP-D4_atoms_Å": "Ti 0.000 0.000 0.000; C -0.771 -4.176 -0.049; C -0.773 -2.811 0.550; O -0.384 -1.847 -0.231; C -1.187 -2.563 1.858; C -1.278 -1.262 2.389; C -1.796 -1.013 3.767; O -0.940 -0.220 1.715; H 0.249 -4.417 -0.390; H -1.419 -4.176 -0.941; H -1.117 -4.934 0.663; H -1.508 -3.402 2.473; H -1.043 -0.439 4.331; H -2.033 -1.944 4.295; H -2.697 -0.382 3.700; C -3.399 1.587 -2.080; C -1.980 1.150 -1.943; O -1.653 0.618 -0.815; C -1.049 1.305 -2.980; C 0.282 0.895 -2.862; C 1.247 1.047 -3.989; O 0.746 0.366 -1.770; H -3.603 2.016 -3.068; H -4.061 0.724 -1.900; H -3.617 2.331 -1.296; H -1.381 1.736 -3.923; H 2.058 1.724 -3.672; H 1.709 0.072 -4.209; H 0.763 1.447 -4.887; O 0.431 1.817 0.671; O 1.754 -0.567 0.701; H 0.657 1.961 1.646; H 0.978 2.457 0.066; H 2.416 0.047 1.183; H 2.092 -1.528 0.729; O 3.363 0.981 1.969; H 3.739 1.570 1.274; H 2.724 1.522 2.479; O 0.123 4.333 4.278; H 0.735 4.803 4.865; H 0.140 4.836 3.430; O -1.737 3.761 0.589; H -1.233 2.927 0.612; H -1.677 4.046 -0.354; O 0.290 5.257 1.661; H 1.047 4.658 1.557; H -0.478 4.735 1.305; O 1.772 3.277 -0.898; H 1.615 4.247 -0.930; H 2.725 3.124 -0.705; O 3.650 0.065 -1.788; H 3.840 0.239 -2.723; H 2.672 0.088 -1.725; O 0.912 5.913 -0.985; H 1.379 6.727 -1.225; H 0.699 5.982 -0.028; O 4.593 -2.445 -1.104; H 4.272 -1.559 -1.399; H 4.569 -3.001 -1.898; O 1.057 2.035 3.194; H 0.638 1.291 3.653; H 0.742 2.856 3.659; O 4.242 2.288 -0.281; H 4.159 1.494 -0.866; H 5.127 2.651 -0.436; O 2.663 -2.973 0.706; H 3.069 -3.209 1.554; H 3.415 -2.885 0.062; O -1.344 4.649 -2.008; H -1.029 3.883 -2.513; H -0.532 5.156 -1.785"}], "run_times": ["a search by a learned potential (OrbMol-v2, with a cheap continuum), with single points and forces by B3LYP-D4 in C-PCM water in PySCF, 2 runs (32 to 44 atoms): 928 to 1,899 s each on 16 vCPUs (AMD EPYC).", "relaxation of the likeliest forms by B3LYP-D4 in C-PCM water, in PySCF, 2 runs (32 to 38 atoms): 1,150 to 1,608 s each on 16 vCPUs (AMD EPYC).", "a search by a learned potential (OrbMol-v2, with a cheap continuum), with single points by B3LYP-D4 in C-PCM water in PySCF, 2 runs (3 to 15 atoms): 18 to 187 s each on 8 vCPUs (AMD EPYC).", "relaxation of the likeliest forms by B3LYP-D4 in C-PCM water, in PySCF, 3 runs (3 to 15 atoms): 17 to 230 s each on 4 vCPUs (AMD EPYC).", "vibrations by B3LYP-D4 in C-PCM water, in PySCF, 3 runs (3 to 15 atoms): 5 to 261 s each on 4 vCPUs (AMD EPYC).", "def2-TZVPD single points in PySCF, in four functionals in SMD water, and in ωB97M-V also in C-PCM and a vacuum, 9 runs (3 to 26 atoms): 11 to 2,134 s each on 4 vCPUs (AMD EPYC, Intel Xeon).", "def2-TZVPD single points in PySCF, in four functionals in SMD water, and in ωB97M-V also in C-PCM and a vacuum, 3 runs (29 to 35 atoms): 897 to 2,036 s each on 8 vCPUs (AMD EPYC).", "vibrations by B3LYP-D4 in C-PCM water, in PySCF, 3 runs (26 to 29 atoms): 842 to 1,392 s each on 16 vCPUs (AMD EPYC, Intel Xeon).", "a search for forms with more bound waters by a learned potential (OrbMol-v2, with a cheap continuum), with single points by B3LYP-D4 in C-PCM water in PySCF, 2 runs (29 to 38 atoms): 114 to 268 s each on 8 vCPUs (AMD EPYC).", "a search of outer waters by a learned potential (OrbMol-v2, with a cheap continuum), 12 runs (51 to 74 atoms): 573 to 2,549 s each on 32 vCPUs (AMD EPYC, Intel Xeon).", "relaxation with outer waters by B3LYP-D4 in C-PCM water, in PySCF, 10 runs (51 to 62 atoms): 490 to 2,194 s each on 16 vCPUs (AMD EPYC, Intel Xeon).", "a search of outer waters by a learned potential (OrbMol-v2, with a cheap continuum), with a closed-shell stand-in for the centre, 6 runs (62 to 74 atoms): 1,665 to 3,115 s each on 32 vCPUs (AMD EPYC).", "def2-TZVPD single points in PySCF, in three functionals in SMD water, 3 runs (62 to 65 atoms): 1,201 to 1,572 s each on 32 vCPUs (AMD EPYC, Intel Xeon).", "relaxation with outer waters by B3LYP-D4 in C-PCM water, in PySCF, 8 runs (65 to 74 atoms): 826 to 4,983 s each on 32 vCPUs (AMD EPYC, Intel Xeon).", "vibrations with outer waters by B3LYP-D4 in C-PCM water, in PySCF, 24 runs (51 to 74 atoms): 1,155 to 7,528 s each on 32 vCPUs (AMD EPYC, Intel Xeon).", "a search by a learned potential (OrbMol-v2, with a cheap continuum), with single points and forces by B3LYP-D4 in C-PCM water in PySCF (15 atoms): 188 s on 8 vCPUs (AMD EPYC).", "def2-TZVPD single points in PySCF, in three functionals in SMD water, 6 runs (51 atoms): 824 to 1,253 s each on 16 vCPUs (AMD EPYC).", "def2-TZVPD single points in PySCF, in four functionals in SMD water, and in ωB97M-V also in C-PCM and a vacuum, 2 runs (38 atoms): 1,236 to 1,467 s each on 16 vCPUs (AMD EPYC).", "vibrations by B3LYP-D4 in C-PCM water, in PySCF, 3 runs (35 to 38 atoms): 1,767 to 2,578 s each on 32 vCPUs (Intel Xeon).", "def2-TZVPD single points in PySCF, in three functionals in SMD water, 3 runs (71 to 74 atoms): 1,840 to 2,070 s each on 60 vCPUs (Intel Xeon)."]}